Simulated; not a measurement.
{"material": "amorphous La₀.₉Y₀.₁O₁.₀₉N₀.₂₇ on 4H-SiC", "family": "amorphous insulators on GaN and silicon carbide", "design": {"channel": "4H-SiC", "host": "La", "guest": "Y", "share": 0.1, "nitrogen": 0.2}, "what": "one cell of amorphous La₀.₉Y₀.₁O₁.₀₉N₀.₂₇", "formula": "La35Y4N11O42", "method": "Quenched from the melt with the learned potential PET-MAD, which also gave the vibrations, and relaxed with its cell in r²SCAN (our DFT code). The gap with vibrations is from one snapshot, so its difference from the gap at rest is noisy. A gap is at Γ. It passes over one filled level for every 20 anions, and up to as many empty ones that are spread over fewer than ten atoms. The optical permittivity is from r²SCAN in VASP.", "check_against_measurements": {"summary": "Barriers for holes were compared with 18 photoemission values from three groups, mostly of simple oxides on GaN. A change of insulator within one group's values was 0.63 eV off, against 1.03 eV for predicting no change, but among the metal oxides alone it was hardly better than predicting no change. Barriers for electrons failed the same check (1.6 eV off, no better than no change), and oxynitrides, the interface's own dipole and the other properties are unchecked.", "properties": {"barrier for holes": {"bar": "missed, with an error in a change of 0.63 eV, where 0.5 was allowed and predicting no change gives 1.03", "least_change_taken_as_resolved": "0.65 eV"}}, "failed": {"barrier for electrons": "an error in a change of 1.63 eV, against a bar of 0.50 and 1.60 for predicting no change"}}, "known_limit": "Against 12 measured cases on GaN and SiC, ten of this method's conduction edges were within about 0.8 eV, as often high as low. MgO's was about 3 eV too low, and that of an oxide of Al and Ti 1.5 eV too high. So a change in the barrier for electrons between insulators was no better than predicting none.", "caveats": ["By our own rule, a cell is partly crystallised if its cations' strongest Bragg peak is over half a perfect crystal's. Glassy ones have 0.15 to 0.4 of it, and some lie between.", "The hybrid's gaps of these glasses can miss those of real films by about 2 eV either way. Silica's is 9.9 eV against a measured 8.9 (Afanas'ev and Stesmans, 2000), and MgO's barriers on GaN are 2.3 eV for holes and 0.1 for electrons, against a measured 1.2 and 2.8 (Supardan and colleagues, 2019)."], "quench_ps": 14.1, "partly_crystallised": false, "density_g_cm3": 5.763, "optical_permittivity_zz": 4.799, "gap_ev": {"r2scan": 2.153, "hse06": 2.88, "dielectric_dependent_pbe0": 3.32, "dielectric_dependent_pbe0_with_vibrations": 3.287}, "cations": {"La": {"anions_around": 5.629, "median_bond_angstrom": 2.459}, "Y": {"anions_around": 6.0, "median_bond_angstrom": 2.275}}, "largest_force_left_ev_angstrom": 0.062, "structure_from_learned_potential": {"lattice_angstrom": [[11.987, 0.0, 0.0], [0.0, 11.987, 0.0], [0.0, 0.0, 11.987]], "sites_fractional": [["La", 0.1198, 0.2279, 0.2446], ["Y", 0.4397, 0.2108, 0.7768], ["La", 0.0285, 0.5238, 0.6966], ["La", 0.0501, 0.4757, 0.0005], ["Y", 0.7319, 0.9641, 0.4379], ["La", 0.9525, 0.9683, 0.6549], ["La", 0.1613, 0.9626, 0.3879], ["La", 0.2327, 0.7341, 0.5406], ["N", 0.0218, 0.6198, 0.8687], ["La", 0.9093, 0.7199, 0.4044], ["N", 0.7351, 0.0385, 0.0309], ["O", 0.6456, 0.6965, 0.8455], ["La", 0.4174, 0.6721, 0.0721], ["La", 0.7001, 0.0474, 0.7751], ["N", 0.0993, 0.7107, 0.3343], ["N", 0.7165, 0.624, 0.3319], ["O", 0.2068, 0.6565, 0.0617], ["La", 0.4635, 0.9677, 0.562], ["N", 0.6083, 0.8442, 0.5014], ["Y", 0.2945, 0.4628, 0.786], ["La", 0.8599, 0.0502, 0.2068], ["O", 0.8501, 0.8514, 0.5346], ["La", 0.2278, 0.5305, 0.3022], ["O", 0.1491, 0.4144, 0.1667], ["O", 0.8384, 0.8777, 0.7908], ["La", 0.7098, 0.7675, 0.6517], ["La", 0.9433, 0.2019, 0.4861], ["O", 0.617, 0.2112, 0.6973], ["La", 0.6084, 0.5006, 0.8925], ["La", 0.85, 0.711, 0.8974], ["O", 0.2003, 0.3984, 0.9275], ["La", 0.2291, 0.2553, 0.5452], ["O", 0.5902, 0.3909, 0.4261], ["La", 0.607, 0.2016, 0.0273], ["O", 0.8142, 0.8831, 0.2953], ["O", 0.5361, 0.0902, 0.8784], ["La", 0.7259, 0.7468, 0.172], ["La", 0.3409, 0.3702, 0.062], ["O", 0.0783, 0.313, 0.4158], ["La", 0.4606, 0.7319, 0.7686], ["O", 0.4031, 0.5193, 0.197], ["O", 0.2284, 0.9263, 0.1958], ["O", 0.1132, 0.8896, 0.571], ["O", 0.4165, 0.5732, 0.8866], ["N", 0.5301, 0.803, 0.181], ["O", 0.3352, 0.8458, 0.6748], ["N", 0.1262, 0.9265, 0.8942], ["O", 0.0378, 0.1026, 0.0912], ["O", 0.584, 0.8991, 0.7344], ["O", 0.525, 0.307, 0.1695], ["La", 0.5558, 0.9269, 0.9875], ["La", 0.2197, 0.999, 0.7246], ["O", 0.9749, 0.3767, 0.8442], ["La", 0.9356, 0.9902, 0.9551], ["O", 0.2518, 0.1549, 0.8563], ["N", 0.2214, 0.6144, 0.7025], ["O", 0.3963, 0.8127, 0.9314], ["Y", 0.0879, 0.2356, 0.7981], ["O", 0.3555, 0.1162, 0.6387], ["O", 0.3267, 0.3713, 0.4008], ["N", 0.0831, 0.1358, 0.6304], ["La", 0.0927, 0.784, 0.1502], ["O", 0.2868, 0.2105, 0.1478], ["O", 0.7848, 0.0669, 0.5882], ["O", 0.153, 0.3694, 0.691], ["O", 0.7129, 0.342, 0.9477], ["O", 0.9094, 0.1258, 0.8099], ["O", 0.785, 0.1383, 0.3591], ["O", 0.0136, 0.0763, 0.3397], ["O", 0.3534, 0.6153, 0.4359], ["O", 0.3891, 0.3586, 0.6696], ["La", 0.8031, 0.3113, 0.7801], ["La", 0.1847, 0.735, 0.8702], ["O", 0.6227, 0.5818, 0.0765], ["O", 0.5744, 0.6142, 0.5841], ["N", 0.5352, 0.0824, 0.4056], ["La", 0.6014, 0.4726, 0.2328], ["O", 0.4485, 0.04, 0.0949], ["La", 0.5343, 0.7108, 0.3997], ["La", 0.4406, 0.4702, 0.5268], ["La", 0.2406, 0.0473, 0.0293], ["La", 0.4281, 0.9468, 0.2617], ["N", 0.9023, 0.7955, 0.0604], ["O", 0.4643, 0.3335, 0.9155], ["O", 0.3498, 0.871, 0.4296], ["O", 0.2547, 0.1298, 0.373], ["La", 0.4198, 0.2207, 0.3109], ["O", 0.8153, 0.3275, 0.5687], ["O", 0.9017, 0.6079, 0.5615], ["La", 0.6527, 0.2158, 0.5022], ["La", 0.7416, 0.503, 0.5386], ["O", 0.7476, 0.4914, 0.7415]]}, "structure_after_r2scan": {"lattice_angstrom": [[11.958, -0.217, -0.518], [-0.217, 12.319, -0.148], [-0.518, -0.148, 11.848]], "sites_fractional": [["La", 0.123, 0.2313, 0.236], ["Y", 0.4374, 0.2148, 0.777], ["La", 0.0294, 0.5233, 0.7012], ["La", 0.0676, 0.4872, 0.9993], ["Y", 0.7107, 0.9589, 0.4334], ["La", 0.9427, 0.9739, 0.654], ["La", 0.1515, 0.9763, 0.3879], ["La", 0.2218, 0.7363, 0.532], ["N", 0.0256, 0.6337, 0.8749], ["La", 0.9115, 0.7264, 0.4157], ["N", 0.731, 0.0459, 0.0204], ["O", 0.6525, 0.6918, 0.8428], ["La", 0.4257, 0.6585, 0.0686], ["La", 0.6942, 0.0443, 0.794], ["N", 0.0989, 0.7017, 0.3343], ["N", 0.7236, 0.6218, 0.3346], ["O", 0.219, 0.6415, 0.0946], ["La", 0.458, 0.9666, 0.5698], ["N", 0.5844, 0.8393, 0.494], ["Y", 0.2977, 0.4694, 0.7762], ["La", 0.8462, 0.0324, 0.2055], ["O", 0.8327, 0.8502, 0.5367], ["La", 0.2336, 0.5391, 0.2891], ["O", 0.1566, 0.4082, 0.1603], ["O", 0.8346, 0.8878, 0.792], ["La", 0.6988, 0.7734, 0.6487], ["La", 0.9404, 0.2045, 0.4739], ["O", 0.6164, 0.2063, 0.7112], ["La", 0.6161, 0.4995, 0.8895], ["La", 0.8557, 0.7245, 0.8967], ["O", 0.2179, 0.4226, 0.9244], ["La", 0.2298, 0.2595, 0.5388], ["O", 0.5952, 0.3805, 0.4307], ["La", 0.6137, 0.2138, 0.0259], ["O", 0.8005, 0.8789, 0.2992], ["O", 0.5167, 0.0906, 0.8863], ["La", 0.7252, 0.7383, 0.1698], ["La", 0.3504, 0.3675, 0.0632], ["O", 0.0726, 0.3096, 0.4082], ["La", 0.4583, 0.736, 0.7733], ["O", 0.4253, 0.5225, 0.2124], ["O", 0.2215, 0.9279, 0.1956], ["O", 0.0931, 0.8839, 0.556], ["O", 0.4313, 0.5738, 0.8768], ["N", 0.5331, 0.7976, 0.1808], ["O", 0.3261, 0.8498, 0.6798], ["N", 0.1205, 0.9326, 0.8761], ["O", 0.0651, 0.108, 0.0738], ["O", 0.5782, 0.896, 0.7385], ["O", 0.5295, 0.3009, 0.1711], ["La", 0.5452, 0.938, 0.0068], ["La", 0.2162, 0.0038, 0.7152], ["O", 0.9864, 0.3783, 0.8424], ["La", 0.9491, 0.9991, 0.9532], ["O", 0.2533, 0.1642, 0.851], ["N", 0.2146, 0.62, 0.7059], ["O", 0.3957, 0.8051, 0.9357], ["Y", 0.0897, 0.2377, 0.7894], ["O", 0.3507, 0.1171, 0.6336], ["O", 0.3279, 0.3634, 0.392], ["N", 0.0792, 0.1333, 0.6184], ["La", 0.097, 0.7757, 0.1532], ["O", 0.2905, 0.2135, 0.1419], ["O", 0.7637, 0.0572, 0.5947], ["O", 0.1513, 0.3695, 0.6838], ["O", 0.7241, 0.3486, 0.9584], ["O", 0.9171, 0.1315, 0.8107], ["O", 0.7764, 0.1216, 0.3583], ["O", 0.0071, 0.0875, 0.3202], ["O", 0.3524, 0.6164, 0.4446], ["O", 0.3921, 0.3641, 0.6658], ["La", 0.8078, 0.3097, 0.7896], ["La", 0.1862, 0.7473, 0.8633], ["O", 0.6222, 0.5756, 0.0772], ["O", 0.591, 0.6079, 0.5689], ["N", 0.5296, 0.071, 0.4119], ["La", 0.6172, 0.4656, 0.2363], ["O", 0.4444, 0.0376, 0.1212], ["La", 0.5351, 0.6932, 0.3902], ["La", 0.4469, 0.4641, 0.5177], ["La", 0.2455, 0.0529, 0.0281], ["La", 0.4192, 0.9278, 0.2735], ["N", 0.9025, 0.8057, 0.0694], ["O", 0.4732, 0.3358, 0.9205], ["O", 0.3213, 0.885, 0.4374], ["O", 0.2512, 0.1364, 0.3693], ["La", 0.4243, 0.2096, 0.3065], ["O", 0.8216, 0.3217, 0.5765], ["O", 0.9093, 0.61, 0.5646], ["La", 0.6543, 0.206, 0.5152], ["La", 0.7492, 0.4972, 0.5446], ["O", 0.7499, 0.4814, 0.744]]}, "run_times": ["r²SCAN and HSE06 on the channel's crystal in our DFT code (8 atoms): 8 s on 16 vCPUs (Intel Xeon).", "melt, quench and vibrations of the glass with PET-MAD, 6 runs (92 atoms): 2,166 to 2,359 s each on 4 vCPUs (AMD EPYC).", "r²SCAN relaxation of the glass in our DFT code, 6 runs (92 atoms): 174 to 456 s each on 16 vCPUs (AMD EPYC).", "levels of the glass in our DFT code, once with HSE06 and twice with dielectric-dependent PBE0, 6 runs (92 atoms): 299 to 499 s each on 16 vCPUs (AMD EPYC, Intel Xeon).", "melt and quench of the insulator on the channel with PET-MAD, 10 runs (271 atoms): 643 to 1,939 s each on 16 vCPUs (AMD EPYC, Intel Xeon).", "r²SCAN relaxation of the stack in our DFT code, 10 runs (367 atoms): 339 to 830 s each on 16 vCPUs (AMD EPYC, Intel Xeon)."]}